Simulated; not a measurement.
{"formula": "Cs2PdPo2", "space_group": "Immm", "property": "refractive index and optical absorption", "method": {"name": "r²SCAN+rVV10 by independent particles, moved to HSE06's gap, without excitons, local fields, phonons or spin–orbit coupling", "program": "dft", "known_error": "In our tests on 54 crystals with direct gaps over 1.2 eV, it missed the refractive index measured below the gap by 3% on average, while Abbe numbers were about a quarter too high, and absorption near the edge was often only half the measured."}, "notes": ["If p, d or f levels of Po form a band edge, spin–orbit coupling mixes them, which can brighten a weak or forbidden transition, though not one that parity forbids, and can shrink the spread between polarisations.", "The onsets share the error of HSE06's gap. In our tests on nine compounds of Pd, Pt or Ir without moments, none an oxide, fluoride or chloride, HSE06 missed the measured gap by 0.3 eV on average, either way.", "Coordinates of k are in the reciprocal axes of the conventional cell.", "The remaining notes are on the crystal's structure and ground state.", "Nearly all the compounds of Po from which the hull is built are copies of like elements' compounds, so a missing competing phase is likelier than usual.", "Without spin–orbit coupling, the gap in r²SCAN+rVV10 of a compound of Pb, Bi or Po can be far wider than the real one, as it is in PbTe and Bi₂Te₃.", "With spin–orbit coupling a gap in r²SCAN+rVV10 is usually too narrow, so it needn't be nearer the real one than the gap without."], "caution": "Some of these results are doubtful; see the notes after them.", "structure": {"cell": {"a": 4.159, "b": 8.468, "c": 11.422}, "sites": [["Cs", "4i", 0, 0, 0.2987], ["Pd", "2b", 0, 0.5, 0.5], ["Po", "4g", 0, 0.2129, 0]], "relaxed_in": "r²SCAN+rVV10", "starting_structure": "a guess, made by putting other elements into another crystal's structure, with its cell estimated from like compounds, by learned potentials and a fit to DFT's volumes"}, "values": {"refractive_index_at_long_wavelengths": 2.77, "electronic_permittivity": 7.83, "refractive_index_at_589_nm": 3.6, "refractive_index_at_589_nm_by_polarisation": {"along a": 4.77, "along b": 3.63, "along c": 2.39}, "birefringence_at_long_wavelengths": 1.042, "birefringence_at_589_nm": 2.38, "abbe_number": null, "onset_of_direct_absorption_at_1_per_μm_eV": 1.74, "onset_above_band_gap_eV": 0.93, "onset_of_direct_absorption_at_10_per_μm_eV": 1.9, "direct_absorption_at_589_nm_per_μm": 39, "efficiency_of_an_ideal_solar_cell_0.5_μm_thick_by_direct_absorption_percent": 9.8}, "ground_state": {"method": "r²SCAN+rVV10", "program": "dft", "energy_above_hull_meV_per_atom": 0, "magnetic_order": "none"}, "notes_on_the_results": {"notes": ["Every transition is moved up by 0.44 eV, which makes the least direct gap 1.69 eV, as in HSE06. The band gap in HSE06 is 0.81 eV, and without phonons nothing is absorbed between the two.", "The transition across r²SCAN+rVV10's least direct gap, at a point near k = (0.25, 0.43, 0.04), is weak: its Kane energy 2|p|²/m is 0.01 eV, as a mean over polarisations (0.00 along a, 0.01 along b and 0.03 along c). The first transition at that point whose mean Kane energy is 1 eV or more lies 0.44 eV higher.", "Some polarisation reaches 1 per μm at 1.71 eV, and at 1.81 eV all of them do, a spread of 0.10 eV. By axis, it is first reached at 1.81 eV along a, 1.71 eV along b and 1.80 eV along c.", "Up to 9 eV, the mean ε₂, smoothed by 0.1 eV, has peaks of 14 at 2.1 eV and 7.3 at 4.3 eV.", "Light of 589 nm lies above the direct gap, so the index there is the real part of a complex one, which we haven't tested and which can change fast with the wavelength. The mean index doesn't rise from 656 nm to 486, where it is 4.18 and 2.52, so it has no Abbe number.", "The mean indices, the absorption, its onsets and the efficiency are from n and k averaged over the three principal polarisations, whose permittivities are the eigenvalues of the complex tensor. The electronic permittivity is the mean of those eigenvalues in the static limit, and so needn't be the mean index squared. At 589 nm the three polarisations have indices of 2.39, 3.63 and 4.77, and coefficients 4πk/λ of 3.1, 25 and 89 per μm. Where the polarisations differ much, a real film or powder can be far from their mean, depending on its grains' size and orientation.", "Sunlight (AM1.5G) offers 53.9 mA/cm² above the band gap of 0.81 eV, of which a film 500 nm thick on a mirror, with no reflection at its front, absorbs 21.3 by direct transitions. With only the radiative loss of a perfect absorber with that gap, a film's efficiency would be 9.8%. With so indirect a gap a real film also absorbs with a phonon's help, as silicon does, and could be far more efficient.", "Spin–orbit coupling, which is left out, narrows the least direct gap by 0.37 eV, and may move the onsets by as much. A solar cell's efficiency could be far from this one."]}, "run_times": {"this_property": ["HSE06 single point with band energies (5 atoms, 135 k-points, bands at 9 k-points): 45 s on 16 vCPUs (Intel Xeon).", "r²SCAN+rVV10 single point with independent-particle optics, 2 runs (5 atoms, 189 k-points): 47 s (1 k-point for the optics, 15 empty bands) and 7.9 min (40 empty bands, k·p interpolation between the k-points) on 4 vCPUs (Intel Xeon).", "Together these used 47 vCPU-minutes."]}}